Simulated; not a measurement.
{"formula": "HgAuAsS3", "space_group": "Cc", "property": "Mössbauer parameters", "of": {"nucleus": "197Au"}, "method": {"name": "r²SCAN+rVV10", "program": "dft", "known_error": "Those of linear gold(I) were 11 to 38% too small, and those of square-planar gold(III) up to 1.9 mm/s off, most of all where the measured one is near zero."}, "notes": ["Spin–orbit coupling is left out, which can move the gradients at and beside Hg and Au. In our tests it moved some heavy elements' by next to nothing, and Bi's in Bi₂Se₃ by over half.", "The remaining notes are on the crystal's structure and ground state.", "The gap in r²SCAN+rVV10 is typically 20 to 30% too narrow, by our tests."], "values": {"sites": {"Au": {"isomer_shift_mm_per_s": null, "quadrupole_splitting_mm_per_s": -4.35, "Vzz_1e21_V_per_m2": -39.7, "asymmetry": 0.45, "Vzz_axis": "towards a neighbouring S"}}}, "structure": {"cell": {"a": 6.616, "b": 11.397, "c": 7.818, "beta": 111.17}, "sites": [["Hg", "4a", 0, 0.1534, 0], ["Au", "4a", 0.0886, 0.4929, 0.5275], ["As", "4a", 0.4763, 0.3457, 0.9453], ["S", "4a", 0.114, 0.3863, 0.7923], ["S", "4a", 0.1183, -0.0011, 0.3483], ["S", "4a", 0.5264, 0.2133, 0.7459]], "relaxed_in": "r²SCAN+rVV10", "starting_structure": "a calculated one from the Alexandria database"}, "ground_state": {"method": "r²SCAN+rVV10", "program": "dft", "energy_above_hull_meV_per_atom": 43, "magnetic_order": "none"}, "notes_on_the_results": {"notes": ["The parameters are for atoms at rest. Velocities are for the γ ray of 77.3 keV. The splitting has the sign of eQVzz, for the ground level's tabulated quadrupole moment Q of +547 mb (Stone, IAEA, INDC(NDS)-0833, 2021).", "At Au the isomer shift comes out as +1.14 mm/s.", "By Löwdin's projections in the DFT code, Au's d orbitals hold 9.68 electrons, and dxy + dx²−y² − (dxz + dyz)/2 − dz² is +0.21, with z along the axis of Vzz. These counts move charge from anions to cations, so they compare only between sites with like neighbours, and to about 0.03 electron. A positive imbalance makes Vzz more positive, but uneven p orbitals, which aren't counted, often outweigh it.", "The isomer shift is against a source in Pt, from the density at the nucleus by a straight line that is fitted to the measured shifts of 12 sites. It misses those by nearly a fifth of their range, so the shift isn't given as a value."]}, "run_times": {"this_property": ["r²SCAN+rVV10 single point with electric field gradients (12 atoms, 180 k-points): 47 s on 4 vCPUs (Intel Xeon).", "r²SCAN+rVV10 single point (12 atoms, 180 k-points): 25 s on 16 vCPUs (Intel Xeon).", "Together these used 9.8 vCPU-minutes."]}}